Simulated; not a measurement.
{"formula": "HgCdTe2", "space_group": "P-4m2", "property": "point defect", "of": {"defect": "interstitial Cd"}, "method": {"name": "r²SCAN+rVV10 supercell at one k-point, searched from several starting structures in PBEsol, corrected for its size, and set against HSE06's band edges", "program": "VASP 6.6.1, with our DFT code for the band edges and the permittivity, and pydefect 0.10.1 for the correction", "known_error": "This sort of defect wasn't checked systematically, but donors' levels deeper than 0.1 eV were 0.4 eV from measured ones on average, and anion vacancies' 0.6 eV; formation energies were 0.5 eV off for Schottky and Frenkel pairs, nearly all in halides, and a like calculation of neutral oxygen vacancies was 0.8 eV off."}, "notes": ["The remaining notes are on the crystal's structure and ground state.", "The ground state's two gaps alone don't show whether spin–orbit coupling has inverted the bands.", "With spin–orbit coupling a gap in r²SCAN+rVV10 is usually too narrow, unless the bands are inverted, so it needn't be nearer the real one than the gap without."], "caution": "Some of these results are doubtful; see the notes after them.", "values": {"host_band_gap_eV": 0.72, "stable_charges": [2, 1, 0], "further_charges_may_be_stable": true, "transition_levels": [{"charges": "+2/+1", "above_valence_band_eV": 0.71, "below_conduction_band_eV": 0.01, "kind": "shallow donor"}, {"charges": "+1/0", "above_valence_band_eV": 0.72, "below_conduction_band_eV": 0.0, "kind": "shallow donor"}], "formation_energy_with_fermi_level_at_valence_band_top_eV": {"+2": 0.07, "+1": 0.78, "0": 1.5}, "formation_energy_with_fermi_level_in_mid_gap_eV": 0.79, "growth_for_these_energies": {"favours_the_defect": "most", "chemical_potentials_from_elements_at_0_K_eV": {"Cd": -0.71}, "in_equilibrium_with": ["the phases into which the crystal would decompose, in its place", "elemental Hg", "solid CdTe from the Materials Project"]}, "opposite_growth": {"chemical_potentials_from_elements_at_0_K_eV": {"Cd": -1.03}, "in_equilibrium_with": ["the phases into which the crystal would decompose, in its place", "elemental Te", "solid HgTe from the Materials Project"], "adds_to_formation_energy_eV": 0.32}}, "structure": {"cell": {"a": 4.615, "c": 6.511}, "sites": [["Hg", "1a", 0, 0, 0], ["Cd", "1c", 0.5, 0.5, 0.5], ["Te", "2g", 0, 0.5, 0.2511]], "relaxed_in": "r²SCAN+rVV10", "starting_structure": "an ordered model of a disordered alloy, made by putting other elements into a structure from the Materials Project or the Crystallography Open Database and relaxing it with the learned potential PET-OMat"}, "ground_state": {"method": "r²SCAN+rVV10", "program": "our DFT code", "energy_above_hull_meV_per_atom": 5, "magnetic_order": "none"}, "notes_on_the_results": {"notes": ["Charges from +2 to 0 were calculated, in a supercell of 48 atoms whose images lie 12.2 Å apart. There, at one mean-value k-point, away from Γ, VASP relaxed six defect structures with PBEsol, and then, with r²SCAN+rVV10, the best at each charge that the defect held. A relaxation stops, often at its first step in the second functional, once it is predicted to gain under 4 meV more in the first or 8 meV in the second, and that gain is counted. One that runs out of steps may have up to 50 meV left. The size correction (after Kumagai and Oba) uses a static permittivity of 15.3 to 17.5 by axis. Across a direct gap of only 0.34 eV that permittivity may be too large, and so the correction too small.", "Aligned by the mean electrostatic potential, HSE06's valence-band top lies 0.21 eV below r²SCAN+rVV10's, and its conduction-band bottom 0.22 eV above r²SCAN+rVV10's, whose gap is 0.29 eV with the supercell's settings. These values leave out spin–orbit coupling, which narrows the ground state's gap by 0.24 eV. Unless it is said below, a deep level stays put while those edges move, so its depth changes by that edge's shift.", "The level (+2/+1) is shallow: no deeper state of its electron was found by a search that began in PBEsol, and a hydrogen-like model with a calculated band mass of 0.063 free-electron masses binds it by roughly 0.012 eV. The level (+1/0) is shallow: no deeper state of its electron was found by a search that began in PBEsol, and a hydrogen-like model with a calculated band mass of 0.063 free-electron masses binds it by under 0.01 eV.", "At a charge of +2, it has 4 Te at 2.91 Å, 4 Cd at 3.33 Å and 2 Hg at 3.35 to 3.38 Å.", "These energies put the crystal 5 meV per atom above its competing phases of other formulas, which is within the functional's error, so it is taken as level with them, which narrows the chemical potentials' range or fixes them. From its element at 0 K, whatever else that would form, it costs 0.71 eV less.", "No run was made at a negative charge, since the search stops where PBEsol shows no level of the defect's own for more electrons, so such a state isn't ruled out.", "Only its likeliest places were calculated, so a lower one may have been missed. With so narrow a gap in r²SCAN the bands are far from parabolic, so the band mass is rough, and so is a shallow level's depth. Only the nearest neighbours are listed, so longer bonds may be left out.", "Another form of this crystal is 1 meV per atom lower, so this one may be unstable to a distortion that this supercell can't hold.", "The remaining notes are on the crystal's structure and ground state.", "In r²SCAN+rVV10, a gap as narrow as this crystal's is often half the real one, or less."]}, "run_times": {"this_property": ["Our DFT code, r²SCAN single point, 2 runs (4 atoms): 6 s (64 k-points) and 9 s (256 k-points) on 4 vCPUs (AMD EPYC).", "Our DFT code, r²SCAN single point with band energies, 4 runs (4 atoms): from 7 s (150 k-points, bands at 3 k-points) to 12 s (150 k-points, bands at 90 k-points) on 4 vCPUs (AMD EPYC), summing to 34 s.", "Our DFT code, HSE06 single point (4 atoms, 108 k-points): 16 s on 16 vCPUs (AMD EPYC).", "Our DFT code, r²SCAN DFPT Γ-point phonons, permittivity and Born charges with their ground state (4 atoms, 256 k-points, 1,372-point k-mesh for the density and further k-points of its own for the field's response): 25 s on 16 vCPUs (AMD EPYC).", "pydefect, finite-size charge corrections, 5 runs: 2 to 3 s each on 4 vCPUs (AMD EPYC), summing to 11 s.", "Its runs, timed or not, include those on the perfect crystal, and any on an element, but not those behind its hull of competing phases."]}}